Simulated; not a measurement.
{"formula": "BaPtTeO6", "space_group": "P312", "property": "dielectric response", "method": {"name": "r²SCAN perturbation theory, at 0 K", "program": "dft", "known_error": "In our tests against measurements, in r²SCAN, electronic permittivities under 5, in transition metals' compounds, were typically 10% off (4 crystals), and static ones under 20 were 4% off (85, mostly measured at room temperature)."}, "notes": ["The indices and the reflectance, at normal incidence, hold well below the gap and above the vibrations, and the polarisability is by Clausius and Mossotti's relation. A single permittivity is a mean over directions, and the single index and the reflectance follow from the mean electronic permittivity. The principal indices are listed lowest first, and the birefringence is their spread.", "Tensors have x along a and y in the plane of a and b, and a Born tensor is that of the atom at its site's listed position, with a row for each direction of the field.", "The listed frequencies are harmonic, at Γ and transverse, with each degenerate set given once. Stability away from Γ wasn't calculated.", "The static permittivity is for a cell that keeps its shape, so it leaves out any part from a piezoelectric strain.", "The values leave out spin–orbit coupling.", "The remaining notes are on the crystal's structure and ground state.", "In our tests on compounds of Rh, Ir, Pd, Pt or Au with oxygen or a halogen, the gap in r²SCAN was typically 30 to 50% narrower than HSE06's, which may itself be too wide.", "With spin–orbit coupling a gap in r²SCAN is usually too narrow, so it needn't be nearer the real one than the gap without."], "values": {"static_permittivity": 9.29, "electronic_permittivity": 4.02, "ionic_permittivity": 5.27, "refractive_index": 2.01, "principal_refractive_indices": [1.775, 2.112, 2.112], "birefringence": 0.337, "reflectance_below_the_gap": 0.112, "electronic_polarisability_Å3_per_formula_unit": 16.7, "static_permittivity_tensor": [[10.2, 0, 0], [0, 10.2, 0], [0, 0, 7.5]], "electronic_permittivity_tensor": [[4.46, 0, 0], [0, 4.46, 0], [0, 0, 3.15]], "born_charges_e": [{"site": "Ba", "mean": 2.99, "tensor": [[2.53, 0, 0], [0, 2.53, 0], [0, 0, 3.9]]}, {"site": "Pt", "mean": 2.49, "tensor": [[3.04, 0, 0], [0, 3.04, 0], [0, 0, 1.38]]}, {"site": "Te", "mean": 4.65, "tensor": [[5.75, 0, 0], [0, 5.75, 0], [0, 0, 2.46]]}, {"site": "O", "mean": -1.69, "tensor": [[-1.35, 0.54, 0.54], [0.05, -2.42, -0.22], [0.52, -0.11, -1.29]]}], "infrared_active_frequencies_cm-1": [90, 116, 186, 218, 247, 291, 318, 495, 548, 566, 584, 609, 658], "permittivity_that_each_adds": [1.8, 1.18, 0.0, 0.07, 0.03, 0.07, 0.36, 1.36, 0.0, 0.13, 0.0, 0.24, 0.04], "other_optical_frequencies_cm-1": [312, 589, 668], "highest_polar_longitudinal_frequency_cm-1": 676}, "structure": {"cell": {"a": 5.255, "c": 5.831}, "sites": [["Ba", "1a", 0, 0, 0], ["Pt", "1d", "1/3", "2/3", 0.5], ["Te", "1f", "2/3", "1/3", 0.5], ["O", "6l", 0.3773, 0.01, 0.6865]], "relaxed_in": "r²SCAN", "starting_structure": "a calculated one, made by putting other elements into a structure from the Materials Project or the Crystallography Open Database and relaxing it with the learned potential PET-OMat"}, "ground_state": {"method": "r²SCAN", "program": "dft", "energy_above_hull_meV_per_atom": 0, "magnetic_order": "none"}, "notes_on_the_results": {"notes": ["Of the 5.27 that the ions add to the mean permittivity, 1.80 comes from the vibration at 90 cm⁻¹ (kinetic energy 75% Ba and 12% Pt), 1.36 from that at 495 cm⁻¹ (88% O) and 1.18 from that at 116 cm⁻¹ (66% Ba, 19% Pt and 14% O). The polar vibrations' mean frequency, weighted by what each adds and taken over inverse squares, is 128 cm⁻¹.", "The lowest optical vibration's kinetic energy is 75% Ba and 12% Pt, and the highest one's 100% O."]}, "run_times": {"this_property": ["r²SCAN DFPT Γ-point phonons, permittivity and Born charges with their ground state (9 atoms, 5×5×5 k-mesh, further k-points of its own for the field's response): 23 s on 16 vCPUs (AMD EPYC)."]}}